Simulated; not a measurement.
{"formula": "Eu2AlSbO7", "space_group": "Imma", "property": "Bader charges", "method": {"name": "r²SCAN, with Bader's analysis of the density", "program": "our DFT code", "known_error": "In our tests on over 100 crystals, our DFT code's and VASP's mean charges of an element differed by 0.01 e in the median, and by about 0.3 e at most, in perchlorates, where our DFT code's match a calculation with all the electrons."}, "notes": ["Sites are numbered by element in the order of the structure's list, and are given only where an element's atoms differ by 0.05 e or more.", "A Bader charge is not an oxidation state: in a salt it's usually smaller, and in an alloy it also counts how the atoms share the space.", "Our own script averages the atoms' charges, and gives any maximum of the density on a bond between two like atoms of a non-metal or metalloid to those atoms.", "The values leave out spin–orbit coupling.", "The remaining notes are on the crystal's structure and ground state.", "r²SCAN puts Eu's filled 4f levels too high, which narrows the gap of a compound of divalent Eu or closes it, and its volume can be 5% too small. It also binds trivalent Eu too weakly, by about 0.6 eV for each Eu atom beyond its usual error, in our test against measurement.", "The ground state's two gaps alone don't show whether spin–orbit coupling has inverted the bands.", "Beside the open 4f shell of trivalent Ce, Eu or Yb, the gap in r²SCAN usually opens at the 4f levels, and was 4 to 8 times too narrow in our tests on five oxides.", "r²SCAN can choose the wrong magnetic order, or give one to a crystal that really has none."], "caution": "The crystal's structure or ground state is in some doubt; see the notes after the results.", "structure": {"cell": {"a": 7.198, "b": 7.271, "c": 10.166}, "sites": [["Eu", "4a", 0, 0, 0], ["Eu", "4c", 0.25, 0.25, 0.25], ["Al", "4d", 0.25, 0.25, 0.75], ["Sb", "4b", 0, 0, 0.5], ["O", "4e", 0, 0.25, 0.127], ["O", "4e", 0, 0.25, 0.4182], ["O", "4e", 0, 0.25, 0.8243], ["O", "16j", 0.2019, 0.0499, 0.6263]], "relaxed_in": "r²SCAN", "starting_structure": "a guess, made by putting other elements into another crystal's structure, and relaxing or resizing it with learned potentials"}, "values": {"mean_charges_e": {"Eu": 2.07, "Al": 2.59, "Sb": 3.08, "O": -1.4}, "charges_of_unlike_sites_e": {"O1": -1.31, "O2": -1.35, "O3": -1.51, "O4": -1.41}, "mean_basin_volumes_Å3": {"Eu": 14.6, "Al": 3.4, "Sb": 8.9, "O": 13.1}}, "ground_state": {"method": "r²SCAN", "program": "our DFT code", "energy_above_hull_meV_per_atom": 0, "magnetic_order": "ferromagnetic"}, "notes_on_the_results": {"notes": ["The remaining notes are on the crystal's structure and ground state.", "Its Eu has a moment of about 6 μB, which marks it as trivalent, or nearly so. The real trivalent ion has no moment in its ground state, since its orbital moment, which is left out here, cancels its spin. r²SCAN also puts its one empty majority-spin 4f level at or just above the Fermi level, which closes any real gap or makes it far too narrow."]}, "run_times": {"this_property": ["Our DFT code, r²SCAN single point with Bader charges (22 atoms, 384 k-points, spin-polarised): 3.2 min on 16 vCPUs (Intel Xeon)."]}}